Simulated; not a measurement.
{"formula": "Pd2Zn", "space_group": "P-3m1", "property": "Bader charges", "method": {"name": "r²SCAN, with Bader's analysis of the density", "program": "our DFT code", "known_error": "In our tests on over 100 crystals, our DFT code's and VASP's mean charges of an element differed by 0.01 e in the median, and by about 0.3 e at most, in perchlorates, where our DFT code's match a calculation with all the electrons."}, "notes": ["Sites are numbered by element in the order of the structure's list, and are given only where an element's atoms differ by 0.05 e or more.", "A Bader charge is not an oxidation state: in a salt it's usually smaller, and in an alloy it also counts how the atoms share the space.", "Our own script averages the atoms' charges, and gives any maximum of the density on a bond between two like atoms of a non-metal or metalloid to those atoms.", "Electrons between the atoms, as in an electride, count as an atom's unless the density has a maximum there."], "caution": "The crystal's structure or ground state is in some doubt; see the notes after the results.", "structure": {"cell": {"a": 4.325, "c": 5.321}, "sites": [["Pd", "1a", 0, 0, 0], ["Pd", "1b", 0, 0, 0.5], ["Pd", "2d", "1/3", "2/3", 0.2035], ["Zn", "2d", "1/3", "2/3", 0.7009]], "relaxed_in": "r²SCAN", "starting_structure": "a calculated one from the Alexandria database"}, "values": {"mean_charges_e": {"Pd": -0.26, "Zn": 0.53}, "charges_of_unlike_sites_e": {"Pd1": -0.18, "Pd2": -0.27, "Pd3": -0.3}, "mean_basin_volumes_Å3": {"Pd": 16.0, "Zn": 11.2}}, "ground_state": {"method": "r²SCAN", "program": "our DFT code", "energy_above_hull_meV_per_atom": 30, "magnetic_order": "none"}, "notes_on_the_results": {"notes": ["The remaining notes are on the crystal's structure and ground state.", "The crystal lies 30 meV per atom above another structure of this formula, one from the Materials Project in space group Pnma."]}, "run_times": {"this_property": ["Our DFT code, r²SCAN single point with Bader charges (6 atoms, 1,152 k-points): 33 s on 4 vCPUs (Intel Xeon)."]}}